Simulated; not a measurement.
{"formula": "U2NpO6", "space_group": "P-3m1", "property": "refractive index and optical absorption", "method": {"name": "r²SCAN+U by independent particles, moved to HSE06's gap, without excitons, local fields, phonons or spin–orbit coupling", "program": "dft", "known_error": "We have no test on magnets, and in our tests on 54 other crystals with direct gaps over 1.2 eV, it missed the refractive index measured below the gap by 3% on average."}, "notes": ["Spin–orbit coupling, which is left out, splits a partly filled f shell, and may change the gap and this spectrum markedly.", "The onsets share the error of HSE06's gap. In our tests on four magnetic dioxides of actinides, HSE06 missed the measured gap by 0.3 eV on average.", "The remaining notes are on the crystal's structure and ground state.", "A partly filled 5f shell has several states in r²SCAN, and a calculation can end in one that is up to 0.1 eV per atom above the lowest, with another gap and another ranking of the magnetic orders.", "The ground state's moments on uranium and neptunium are the spins alone, without the orbital moments that spin–orbit coupling brings. The real moments on uranium and neptunium, and their order, may be quite different, or they may vanish.", "An order of f orbitals can distort a crystal far more here than it really does.", "r²SCAN puts the filled 5f levels of neptunium too high and the empty ones too low, so the real gap may be much wider than r²SCAN's, as it was by 1.5 to 2 eV in our tests of three dioxides.", "r²SCAN+U can choose the wrong magnetic order, or give one to a crystal that really has none."], "caution": "Some of these results are doubtful; see the notes after them.", "values": {"refractive_index_at_long_wavelengths": 2.36, "electronic_permittivity": 5.57, "refractive_index_at_589_nm": 2.83, "refractive_index_at_589_nm_by_polarisation": {"across c": 2.75, "along c": 2.98}, "birefringence_at_long_wavelengths": 0.033, "birefringence_at_589_nm": 0.432, "abbe_number": null, "onset_of_direct_absorption_at_1_per_μm_eV": 1.75, "onset_above_band_gap_eV": 0.01, "onset_of_direct_absorption_at_10_per_μm_eV": 2.2, "direct_absorption_at_589_nm_per_μm": 6.2, "efficiency_of_an_ideal_solar_cell_0.5_μm_thick_by_direct_absorption_percent": 25.7}, "structure": {"cell": {"a": 3.847, "c": 9.539}, "sites": [["U", "2d", "1/3", "2/3", 0.3317], ["Np", "1a", 0, 0, 0], ["O", "2c", 0, 0, 0.2482], ["O", "2d", "1/3", "2/3", 0.0822], ["O", "2d", "1/3", "2/3", 0.5847]], "relaxed_in": "r²SCAN+U (U = 1 eV on uranium)", "starting_structure": "a calculated one from the Alexandria database"}, "ground_state": {"method": "r²SCAN+U", "program": "dft", "energy_above_hull_meV_per_atom": 11, "magnetic_order": "ferromagnetic", "kind_of_order_is_decided_in_this_method": false}, "notes_on_the_results": {"notes": ["Every transition is moved up by 1.21 eV, which makes the least direct gap 1.74 eV, as in HSE06. That is also its band gap.", "The transition across r²SCAN+U's least direct gap, at L, is weak: its Kane energy 2|p|²/m is 0.03 eV, as a mean over polarisations (0.03 across c and 0.04 along c). No transition at that point up to 3.0 eV higher has a mean Kane energy of 1 eV.", "Some polarisation reaches 1 per μm at 1.74 eV, and at 2.04 eV all of them do, a spread of 0.30 eV.", "Up to 9 eV, the mean ε₂, smoothed by 0.1 eV, has peaks of 3.0 at 2.5 eV and 4.2 at 6.6 eV.", "Light of 589 nm lies above the direct gap, so the index there is the real part of a complex one, which we haven't tested and which can change fast with the wavelength. The mean index doesn't rise from 656 nm to 486, where it is 2.61 and 2.42, so it has no Abbe number.", "Sunlight (AM1.5G) offers 21.3 mA/cm² above the band gap of 1.74 eV, of which a film 500 nm thick on a mirror, with no reflection at its front, absorbs 19.4. With only the radiative loss of a perfect absorber with that gap, a film's efficiency would be 25.7%. That is as uncertain as the absorption near the edge.", "The shift exceeds the gap that it corrects, so the strength of the absorption near the edge is uncertain. Where that absorption is strong, the index is uncertain too, even at long wavelengths. In a magnet one shift for all transitions is crude, and those within an ion's own shell, which colour many such crystals, are missing. Its magnetic order, with its orbitals, has less symmetry than the given structure, and so adds to any difference between polarisations. Domains, or warmth, would average that part out. With uranium and Np, spin–orbit coupling could lower the edge by anything from almost nothing to about 1.2 eV, and no value from this spectrum is corrected for that. If p, d or f levels of uranium and Np form a band edge, spin–orbit coupling mixes them, which can brighten a weak or forbidden transition, though not one that parity forbids, and can shrink the spread between polarisations. r²SCAN+U misplaces the f levels of uranium and Np, so the transitions from or to them are unreliable.", "The order of its spins splits polarisations that the given structure makes alike, so the spread of the onsets is unsure, and the birefringence may owe something to that order.", "The remaining notes are on the crystal's structure and ground state.", "The magnetic order is undecided, since the lowest states are too close to rank with confidence.", "The gap depends on the order: in r²SCAN+U and on the same k-points, another state, with opposed spins and no net moment, has a gap that is 0.17 eV wider.", "An order of the f orbitals strains the crystal by up to 1.1% and shifts atoms by up to 0.03 Å, which is averaged out in the structure that is given."]}, "run_times": {"this_property": ["HSE06 single point, with its SCF unconverged, 2 runs (9 atoms, 72 k-points, spin-polarised): 38 to 41 s each on 16 vCPUs (AMD EPYC).", "PBEsol+U single point, 2 runs (9 atoms, 30 k-points, spin-polarised): 9 to 60 s each on 4 vCPUs (AMD EPYC).", "PBEsol+U search for the lowest filling of the orbitals (9 atoms, 30 k-points, spin-polarised, light settings): 1.9 min on 4 vCPUs (Intel Xeon).", "HSE06 single point (9 atoms, 72 k-points, spin-polarised): 1.7 min on 16 vCPUs (AMD EPYC).", "r²SCAN+U single point with independent-particle optics, 2 runs (9 atoms, 336 k-points, spin-polarised): 4.0 min (1 k-point for the optics, 49 empty bands) and 17 min (64 empty bands, k·p interpolation between the k-points) on 16 vCPUs (Intel Xeon).", "Together these used 6.7 vCPU-hours."]}}